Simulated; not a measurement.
{"formula": "TlMnIBr2", "space_group": "P2_1/m", "property": "magnetic ground state among collinear orders", "method": {"name": "r²SCAN+U+rVV10 (U = 1.7 eV on Mn)", "program": "dft", "known_error": "On oxides and halides with a U in our tests, it told rightly whether a magnet has a net moment or is an antiferromagnet in 158 of 184, missed measured ordered moments by 0.3 μB on average, and gave an order to 10 of 11 that really have none. Its competing phases and elements may have used any of our builds. Put on one zero, their energies agreed within 0.13 meV per atom in nine of ten, but about one magnetic run in fifty ended in another state."}, "notes": ["The moments are spins alone, and a site's is that within a sphere whose radius is about 0.4 of its atom's shortest bond.", "The values with spin–orbit coupling rest on a further run, with no atom moved and the spins started along c. All the others leave it out.", "In our tests on five chlorides and bromides, the gap in r²SCAN with a U was up to 1.5 eV too narrow.", "With spin–orbit coupling a gap in r²SCAN+U+rVV10 is usually too narrow, so it needn't be nearer the real one than the gap without."], "caution": "Some of these results are doubtful; see the notes after them.", "structure": {"cell": {"a": 8.03, "b": 5.661, "c": 7.437, "beta": 82.37}, "sites": [["Tl", "2e", 0.1045, 0.25, 0.3045], ["Mn", "2e", 0.461, 0.25, 0.8171], ["I", "2e", 0.126, 0.25, 0.8109], ["Br", "2e", 0.5263, 0.25, 0.1461], ["Br", "2e", 0.7072, 0.25, 0.5786]], "relaxed_in": "r²SCAN+U+rVV10 (U = 1.7 eV on Mn)", "starting_structure": "a calculated one from the Alexandria database"}, "values": {"magnetic_order": "antiferromagnetic", "kind_of_order_is_decided_in_this_method": true, "net_moment_μB_per_formula_unit": 0.0, "site_moments_μB": {"Mn": [4.41, -4.41]}, "with_spin_orbit": {"sizes_of_spin_moments_μB": {"Mn": 4.41}}, "without_it_on_the_same_k_points": {"sizes_of_spin_moments_μB": {"Mn": 4.41}}, "list_of_orders": [{"order": "the ground state's order (spins opposed in half of the Mn–Mn pairs at 4.05 Å, all at 5.68 Å, all at 7.45 Å and none at 8.01 Å)", "energy_meV_per_magnetic_atom": -14.8}, {"order": "spins opposed in half of the Mn–Mn pairs at 4.05 Å, all at 5.68 Å, all at 7.45 Å and all at 8.01 Å", "energy_meV_per_magnetic_atom": -14.7}, {"order": "spins opposed in half of the Mn–Mn pairs at 4.05 Å, all at 5.68 Å, none at 7.45 Å and none at 8.01 Å", "energy_meV_per_magnetic_atom": -14.7}, {"order": "spins opposed in half of the Mn–Mn pairs at 4.05 Å, all at 5.68 Å, none at 7.45 Å and all at 8.01 Å", "energy_meV_per_magnetic_atom": -14.6}, {"order": "parallel spins", "energy_meV_per_magnetic_atom": 0}]}, "ground_state": {"method": "r²SCAN+U+rVV10", "program": "dft", "energy_above_hull_meV_per_atom": 70}, "notes_on_the_results": {"notes": ["By their coarse meshes of k-points, the list's energies can be several meV off.", "The crystal's relaxation moved far from the starting structure.", "Spins are opposed in half of the Mn–Mn pairs at 4.03 Å and in half at 5.46 Å. The pairs that Br bridges at over 140° are Mn–Br–Mn at 5.66 Å (168°), all opposed.", "This is the lowest state found from 17 collinear starts. The list's distances and energies, per Mn, are from rougher runs with fewer k-points, on the structure relaxed from parallel spins. With the two compared states relaxed and with the full k-points, this state lies 15.1 meV per Mn below parallel spins. In rougher runs, whose k-points may differ, another magnetic order lies only 0.2 meV per Mn above the one that is given, and has a gap in r²SCAN+U+rVV10 that is about 0.4 eV wider. The list leaves out further states, from −2.2 up."]}}